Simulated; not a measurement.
{"formula": "MnPd4CuGa2", "space_group": "P4/mmm", "property": "magnetic ground state among collinear orders", "method": {"name": "r²SCAN", "program": "dft", "known_error": "On metals of V to Ni other than oxides and halides in our tests, it told rightly whether a magnet has a net moment or is an antiferromagnet in 82 of 96, made strong magnets' net moments 14% too large on average, and gave moments to 13 of 22 that have no magnetic order. Its competing phases and elements may have used any of our builds. Put on one zero, their energies agreed within 0.13 meV per atom in nine of ten, but about one magnetic run in fifty ended in another state."}, "notes": ["The moments are spins alone, and a site's is that within a sphere whose radius is about 0.4 of its atom's shortest bond.", "A label such as Ga1 counts that element's sites, in the structure's order.", "Plain r²SCAN's moments in the antiferromagnetic metals that we tested were about right where the measured ones are large, but 1 to 2 μB too high where those are about 2 μB or less. Plain r²SCAN also gives moments, small or large, to many metals that have no magnetic order."], "caution": "Some of these results are doubtful; see the notes after them.", "structure": {"cell": {"a": 4.441, "c": 5.743}, "sites": [["Mn", "1a", 0, 0, 0], ["Pd", "4i", 0, 0.5, 0.2518], ["Cu", "1d", 0.5, 0.5, 0.5], ["Ga", "1b", 0, 0, 0.5], ["Ga", "1c", 0.5, 0.5, 0]], "relaxed_in": "r²SCAN", "starting_structure": "a calculated one from the Open Quantum Materials Database"}, "values": {"magnetic_order": "antiferromagnetic", "kind_of_order_is_decided_in_this_method": true, "net_moment_μB_per_formula_unit": 0.0, "site_moments_μB": {"Mn": [4.07, -4.07], "Ga1": [0.03, -0.03]}, "list_of_orders": [{"order": "the ground state's order (spins opposed in all of the Mn–Mn pairs at 4.43 Å and none at 5.77 Å)", "energy_meV_per_magnetic_atom": -22}, {"order": "spins opposed in all of the Mn–Mn pairs at 4.43 Å and half at 5.77 Å", "energy_meV_per_magnetic_atom": -21}, {"order": "spins opposed in half of the Mn–Mn pairs at 4.43 Å and all at 5.77 Å", "energy_meV_per_magnetic_atom": -21}, {"order": "spins opposed in all of the Mn–Mn pairs at 4.43 Å and all at 5.77 Å", "energy_meV_per_magnetic_atom": -15.4}, {"order": "parallel spins", "energy_meV_per_magnetic_atom": 0}]}, "ground_state": {"method": "r²SCAN", "program": "dft", "energy_above_hull_meV_per_atom": 18}, "notes_on_the_results": {"notes": ["By their coarse meshes of k-points, the list's energies can be several meV off.", "Spins are opposed in all of the Mn–Mn pairs at 4.44 Å and in none at 5.74 Å. The spins form alternating (110) layers, 3.1 Å apart.", "This is the lowest state found from seven collinear starts. The list's distances and energies, per Mn, are from rougher runs with fewer k-points, on the structure relaxed from parallel spins. With the two compared states relaxed and with the full k-points, this state lies 24 meV per Mn below parallel spins. The list leaves out further states, from +5.7 up."]}}